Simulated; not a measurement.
{"formula": "Li4AuTl3", "space_group": "P4/mmm", "property": "Mössbauer parameters", "of": {"nucleus": "197Au"}, "method": {"name": "r²SCAN", "program": "dft", "known_error": "Those of linear gold(I) were 11 to 38% too small, and those of square-planar gold(III) up to 1.9 mm/s off, most of all where the measured one is near zero."}, "notes": ["Spin–orbit coupling is left out, which can move the gradients at and beside Au and Tl. In our tests it moved some heavy elements' by next to nothing, and Bi's in Bi₂Se₃ by over half.", "The line was fitted to shifts from −1.47 to +2.45 mm/s, so one outside that range may be further off."], "values": {"sites": {"Au": {"isomer_shift_mm_per_s": null, "quadrupole_splitting_mm_per_s": -0.63, "Vzz_1e21_V_per_m2": -5.95, "asymmetry": 0, "Vzz_axis": "along c"}}}, "structure": {"cell": {"a": 3.361, "c": 13.443}, "sites": [["Li", "2g", 0, 0, 0.1009], ["Li", "2g", 0, 0, 0.3649], ["Au", "1c", 0.5, 0.5, 0], ["Tl", "1d", 0.5, 0.5, 0.5], ["Tl", "2h", 0.5, 0.5, 0.2315]], "relaxed_in": "r²SCAN", "starting_structure": "a calculated one from the Alexandria database"}, "ground_state": {"method": "r²SCAN", "program": "dft", "energy_above_hull_meV_per_atom": 0, "magnetic_order": "none"}, "notes_on_the_results": {"notes": ["The parameters are for atoms at rest. Velocities are for the γ ray of 77.3 keV. The splitting has the sign of eQVzz, for the ground level's tabulated quadrupole moment Q of +547 mb (Stone, IAEA, INDC(NDS)-0833, 2021).", "At Au the isomer shift comes out as +4.76 mm/s.", "At Au, a coarser mesh of k-points changes the quadrupole splitting by 0.05 mm/s.", "By Löwdin's projections in the DFT code, Au's d orbitals hold 9.82 electrons, and dxy + dx²−y² − (dxz + dyz)/2 − dz² is +0.05, with z along the axis of Vzz. These counts move charge from anions to cations, so they compare only between sites with like neighbours, and to about 0.03 electron. A positive imbalance makes Vzz more positive, but uneven p orbitals, which aren't counted, often outweigh it.", "The isomer shift is against a source in Pt, from the density at the nucleus by a straight line that is fitted to the measured shifts of 12 sites. It misses those by nearly a fifth of their range, so the shift isn't given as a value."]}, "run_times": {"this_property": ["r²SCAN single point with electric field gradients (8 atoms, 2,592 k-points): 38 s on 4 vCPUs (Intel Xeon).", "r²SCAN single point with electric field gradients on a coarser k-mesh as a check (8 atoms, 1,200 k-points): 14 s on 4 vCPUs (Intel Xeon).", "r²SCAN single point (8 atoms, 576 k-points): 17 s on 4 vCPUs (Intel Xeon).", "Together these used 4.6 vCPU-minutes."]}}